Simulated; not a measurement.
{"title": "Selective deposition: binding and first reactions of HfCl₄ [hafnium tetrachloride] on 4H-SiC(0001), with one H on each top Si atom", "notation": "A star marks what is bound to the surface.", "series": [{"series": "Selective deposition: HfCl₄ [hafnium tetrachloride] on each surface", "what_changes": "the surface"}, {"series": "Selective deposition: each precursor on 4H-SiC(0001), with one H on each top Si atom", "what_changes": "the precursor"}], "method": {"slab": "The slab was cut from the bulk crystal, with 4 bilayers and an H-capped back. The lowest bilayer and its H are held. For this record DFT relaxed all but the 36 held atoms of the slab's 120 (Si₄₈C₄₈H₂₄), in a periodic cell of 10.65 by 10.65 Å at 120° (0.98 nm²) that is 30 Å high.", "dft": "Plane-wave PAW DFT, with a cutoff of 510 eV (around which the plane waves fade out), the Γ point alone, Gaussian smearing of 0.01 eV and a dipole correction. Each gas is one molecule in a box, at the same cutoff. Structures were converged on r²SCAN+rVV10's own forces, to 0.03 eV/Å unless a doubt says otherwise, by our optimiser, in which a learned potential only chooses the next point. Each energy is then a single point with a search for lower electronic states, magnetic ones included. The values in HSE06-D3(BJ), optB88-vdW, rev-vdW-DF2 and ωB97M-V are such single points on r²SCAN+rVV10's structures, and not those methods' own minima or saddles.", "search_for_poses": "Poses of the whole molecule were proposed by the learned potential PET-MAD-S 1.6.0 and another learned potential, from 208 starts and by brief heating. DFT relaxed 6 of the lowest. The bound state is the lowest that stayed whole, of those and of the reactions' own starts, and a lower one may exist.", "search_for_reactions": "The sorts of reaction were chosen by rule, from the molecule's groups and the face's sites. Each was searched with the potential PET-MAD (PET-MAD-S 1.6, learned from r²SCAN without spin), with D3(BJ) added, from many docked starts at a few sites of each kind and from the lowest poses, by climbing from half-made bonds and by driving them. A second search with a learned potential proposed further paths. DFT followed the likeliest paths of the likeliest sorts, going by their tops and by how firmly their products are held. A product is its own path's, and a lower one may lie at another site. A saddle has a negative curvature in DFT, and was followed down on both sides. No barrier was searched for between the gas, the bound state and a path's own start. A lower path, or another reaction altogether, may exist.", "warnings": "The optimiser's points go through the program's interface for dynamics, which can warn of a trajectory's energy whenever the search jumps to an unrelated structure. A real change of electronic state at a given structure shows against its single point, and is then listed as a doubt.", "states": "All of these are r²SCAN+rVV10's, unless a key names another method. An atom's number is its place in the cell, and a bonded neighbour is any atom within about 1.3 times the sum of the covalent radii, which at a saddle can be a mere contact. Energies count from the surface before the step, with any arriving gas far away. An imaginary wavenumber is from DFT's curvature along a direction that the optimiser's model gave, so its size is a lower limit. A slab's gap and edges are those of the whole thin slab at its k-points, surface states and underside included, so they aren't the material's own. Where a molecule has no bound empty level, its LUMO is a state of its box. The dipole is the whole cell's, and is positive where its positive end is on top. Lists of vibrations hold the other atoms still, and so can give a smaller imaginary one. Positions are those of the molecule and the atoms that hold it, with the vacuum along +z."}, "known_errors": ["This method's transition states missed our check against measurements: r²SCAN+rVV10 put 18 of 19, mostly of small molecules on silicon and metals, lower against the gas than experiments do, and was off by 0.38 eV on average (76% of their mean size, or 3.7 decades in a rate at 250 °C), and rev-vdW-DF2 by 0.30 eV (59%). A second check judged r²SCAN+rVV10's mean errors by pass marks that we fixed beforehand. Its measurements are mostly of small molecules, and its desorptions mostly of weakly bound ones, near 200 K. The 55 free-energy barriers to desorption from metals were 22% off, mostly too high, which passes, but is no better than guessing one value for all (rev-vdW-DF2 was 30% off, mostly too low, and misses). Without Au and Ag r²SCAN+rVV10's error is 32%, which would miss. The 31 on bare oxides and graphite were 18% off, which passes (rev-vdW-DF2 was 29% off, and misses). The 20 prefactors of desorption were 1.5 decades off, mostly too high, which only just passes, but is no better than guessing one value for all. The 16 free-energy barriers to a first reaction on metals were 26% off, mostly too low, which misses (rev-vdW-DF2 was 26% off, mostly too low, and misses). The 14 free-energy barriers to a layer's decomposition on metals were 51% off, mostly too high, which misses, and is no better than guessing one value for all (rev-vdW-DF2 was 50% off, and misses). The worst was four times too high, in a perfect layer that left its fragments no free site, and 3 more layers gave no value. The 10 chances that a precursor reacts at a collision were 4.2 decades off, too high in 8, which misses, and is no better than guessing one value for all (rev-vdW-DF2 was 4.0 decades off, too high in 8, and misses). About half of those references are our estimates from the dose that saturates a face, whereas the calculation is for its best site. The 12 chances that H₂ or CH₄ reacts at a collision with a metal were 1.6 decades off, too high in 12, which passes (rev-vdW-DF2 was 1.0 decades off, too high in 10, and passes). The 43 full layers' densities were 27% off, which misses. On metals the outcome was right for 42 of 43 molecules that react on heating, and 18 of 27 that leave whole, which misses. Another 5 of its slowest cases hadn't ended. No rate was checked for a precursor of Mo, Ru or Hf, on a native oxide, or for any precursor on a layer.", "In r²SCAN+rVV10, 39 bound states moved by 0.02 eV on average (1% of the binding), and by 0.2 eV at most. The tops of 34 fastest reactions moved by 0.11 eV (11% of the barrier): four were lower by 0.1 to 0.5 eV, and three were higher, the worst by 0.8 and 1.2 eV. Once a slower reaction's top fell by 0.5 eV, which made it the fastest. Both searches share their potentials and their rules for sites, so they can miss the same path.", "Outside the rates, energies are electronic ones, extrapolated to no smearing, with no zero-point, thermal or entropy terms and no spin–orbit coupling. They hold for this slab and coverage, and the slab's size wasn't varied for this case.", "The face is one ideal slab, without steps, defects or impurities other than any that its description names, and it carries one such molecule in each cell.", "These are calculated steps on ideal slabs, and no forecast of whether or where a film grows, even where the methods agree. A rule that we built on such steps called 22 of 50 published cases of selective deposition rightly (44%), where always saying “no selectivity” gets 25."], "binding": {"value": {"quantity": "adsorption energy, which is negative where it binds. With its sign turned it's the barrier to desorption, if none lies in the way of adsorption", "eV": {"r²SCAN+rVV10": -0.32, "HSE06-D3(BJ)": -0.53, "optB88-vdW": -0.44, "rev-vdW-DF2": -0.31, "ωB97M-V": -0.4}, "agreement": "The slab's 5 methods with dispersion agree on the sign, and span 0.22 eV, or 69% of r²SCAN+rVV10's value."}, "relaxed_poses_above_the_lowest_in_r²SCAN+rVV10_eV": "0.00, 0.00, 0.01, 0.01, 0.01, 0.02. These are the relaxations' own energies, before any search for a lower magnetic state.", "held_by": "no bond or hydrogen bond, going by distances", "shortest_distances_Å": {"its Hf to the face's H": 3.38}, "states": {"the surface alone": {"bonded_neighbours_Å": {"H109": "Si85 1.49", "H112": "Si88 1.49"}, "bader_charges_e": {"H109": -0.69, "H112": -0.69}, "gap_eV": {"r²SCAN+rVV10": 2.84, "HSE06-D3(BJ)": 3.43}, "band_edges_from_the_vacuum_eV": {"r²SCAN+rVV10": {"highest_filled": -6.14, "lowest_empty": -3.3}, "HSE06-D3(BJ)": {"highest_filled": -6.51, "lowest_empty": -3.08}}, "dipole_e_Å": -1.05}, "the free molecule": {"bonded_neighbours_Å": {"Hf121": "Cl125 2.30, Cl122 2.30, Cl124 2.30, Cl123 2.30", "Cl124": "Hf121 2.30"}, "bader_charges_e": {"Hf121": 2.39, "Cl124": -0.6}, "homo_lumo_gap_eV": {"r²SCAN+rVV10": 5.88, "HSE06-D3(BJ)": 6.82}}, "the bound molecule": {"bonded_neighbours_Å": {"H109": "Si85 1.49", "H112": "Si88 1.50", "Hf121": "Cl122 2.30, Cl124 2.30, Cl123 2.30, Cl125 2.30", "Cl124": "Hf121 2.30"}, "bader_charges_e": {"H109": -0.69, "H112": -0.7, "Hf121": 2.39, "Cl124": -0.6, "sum over the atoms from the gas": -0.01}, "gap_eV": {"r²SCAN+rVV10": 2.84, "HSE06-D3(BJ)": 3.43}, "dipole_e_Å": -1.07}}, "vibrations": {"method": "r²SCAN+rVV10, harmonic, with imaginary wavenumbers written as negative", "moving_atoms": "Cl4Hf", "zero_point_energy_less_the_reactants_eV": 0.01, "wavenumbers_per_cm": [399, 392, 392, 382, 109, 109, 103, 102, 102, 31, 31, 23, 19, 10, 10]}, "positions_Å": "Si85 -2.66 4.61 15.27; Si88 0.00 3.07 15.27; H109 -2.67 4.61 16.76; H112 0.00 3.07 16.77; Hf121 0.00 3.07 20.14; Cl122 0.00 3.07 22.44; Cl123 -1.09 1.18 19.41; Cl124 -1.10 4.96 19.41; Cl125 2.18 3.08 19.41"}, "reactions": [{"sort": "a swap of its Cl for the hydrogen of the face's Si–H", "equation": "Si–H* + HfCl₄ → Si–Cl* + HfHCl₃", "reacting_bonds": {"where_the_path's_search_began": "at a SiH bonded to three C", "bonds_to_form": ["Si95–Cl122", "Hf121–H119"], "bonds_to_break": ["Si95–H119"], "bonds_free_to_break_or_stay": ["Hf121–Cl122"]}, "outcome": "One saddle was found on the path.", "doubts": ["Some of these results are doubtful; see the notes after them."], "values": [{"quantity": "barrier, from the bound molecule to the highest saddle", "eV": {"r²SCAN+rVV10": 1.6, "HSE06-D3(BJ)": 1.45, "optB88-vdW": 1.62, "rev-vdW-DF2": 1.58, "ωB97M-V": 1.61}, "agreement": "The slab's 5 methods with dispersion span 0.17 eV, or 11% of r²SCAN+rVV10's value."}, {"quantity": "energy of the highest saddle, from the reactants apart", "eV": {"r²SCAN+rVV10": 1.28, "HSE06-D3(BJ)": 0.92, "optB88-vdW": 1.18, "rev-vdW-DF2": 1.28, "ωB97M-V": 1.2}, "agreement": "The slab's 5 methods with dispersion agree on the sign, and span 0.36 eV, or 28% of r²SCAN+rVV10's value."}, {"quantity": "reaction energy with all the products on the surface, from the reactants apart", "eV": {"r²SCAN+rVV10": 0.82, "HSE06-D3(BJ)": 0.41, "optB88-vdW": 0.82, "rev-vdW-DF2": 0.9, "ωB97M-V": 0.68}, "agreement": "The slab's 5 methods with dispersion agree on the sign, and span 0.49 eV, or 60% of r²SCAN+rVV10's value."}, {"quantity": "reaction energy with the by-product in the gas, from the reactants apart", "eV": {"r²SCAN+rVV10": 1.05, "HSE06-D3(BJ)": 0.94, "optB88-vdW": 1.02, "rev-vdW-DF2": 1.02, "ωB97M-V": 0.89}, "agreement": "The slab's 5 methods with dispersion agree on the sign, and span 0.16 eV, or 15% of r²SCAN+rVV10's value."}, {"quantity": "desorption energy of the by-product, which includes the surface's relaxation afterwards, with no barrier searched for", "eV": {"r²SCAN+rVV10": 0.23, "HSE06-D3(BJ)": 0.53, "optB88-vdW": 0.19, "rev-vdW-DF2": 0.12, "ωB97M-V": 0.21}, "agreement": "The slab's 5 methods with dispersion agree on the sign, and span 0.41 eV, or 178% of r²SCAN+rVV10's value."}], "states": [{"state": "the path's start", "is": "a minimum", "energy_eV": -0.29, "lengths_Å": {"Si95–Cl122": 4.55, "Hf121–H119": 3.64, "Si95–H119": 1.49, "Hf121–Cl122": 2.3}, "bonded_neighbours_Å": {"Si95": "H119 1.49, C79 1.88, C83 1.88, C80 1.88", "H119": "Si95 1.49", "Hf121": "Cl125 2.30, Cl123 2.30, Cl124 2.30, Cl122 2.30", "Cl122": "Hf121 2.30"}, "bader_charges_e": {"Si95": 2.87, "H119": -0.7, "Hf121": 2.39, "Cl122": -0.6, "sum over the atoms from the gas": -0.01}, "gap_eV": {"r²SCAN+rVV10": 2.84, "HSE06-D3(BJ)": 3.43}, "dipole_e_Å": -1.05}, {"state": "the saddle", "is": "a saddle", "energy_eV": 1.28, "lengths_Å": {"Si95–Cl122": 2.6, "Hf121–H119": 2.01, "Si95–H119": 1.68, "Hf121–Cl122": 2.49}, "angles_deg": {"H119–Si95–Cl122": 66, "Hf121–Cl122–Si95": 87, "Si95–H119–Hf121": 142, "Cl122–Hf121–H119": 65}, "imaginary_wavenumber_per_cm": 85, "bonded_neighbours_Å": {"Si95": "H119 1.68, C79 1.87, C83 1.87, C80 1.92, Cl122 2.60", "H119": "Si95 1.68, Hf121 2.01", "Hf121": "H119 2.01, Cl123 2.31, Cl125 2.31, Cl124 2.34, Cl122 2.49", "Cl122": "Hf121 2.49, Si95 2.60"}, "bader_charges_e": {"Si95": 2.79, "H119": -0.68, "Hf121": 2.39, "Cl122": -0.66}, "gap_eV": {"r²SCAN+rVV10": 2.75, "HSE06-D3(BJ)": 3.34}, "dipole_e_Å": -1.48}, {"state": "the path's end", "is": "a minimum", "energy_eV": 0.82, "lengths_Å": {"Si95–Cl122": 2.13, "Hf121–H119": 2.02, "Si95–H119": 3.5, "Hf121–Cl122": 2.88}, "bonded_neighbours_Å": {"Si95": "C79 1.85, C83 1.86, C80 1.86, Cl122 2.13", "H119": "Si94 1.59, Hf121 2.02", "Hf121": "H118 1.92, H119 2.02, Cl124 2.30, Cl123 2.32, Cl125 2.34, Cl122 2.88, Si94 3.08", "Cl122": "Si95 2.13, Hf121 2.88"}, "bader_charges_e": {"Si95": 2.92, "H119": -0.69, "Hf121": 2.35, "Cl122": -0.77}, "gap_eV": {"r²SCAN+rVV10": 2.8, "HSE06-D3(BJ)": 3.39}, "dipole_e_Å": -1.47, "other_bonds_since_the_reactants": "Si94–H119, Si94–Hf121 and H118–Hf121 formed, and Si94–H118 parted"}, {"state": "the surface after the step", "is": "a minimum", "lengths_Å": {"Si95–Cl122": 2.07}, "bonded_neighbours_Å": {"Si95": "C80 1.87, C83 1.87, C79 1.87, Cl122 2.07", "Cl122": "Si95 2.07"}, "bader_charges_e": {"Si95": 2.93, "Cl122": -0.78}, "gap_eV": {"r²SCAN+rVV10": 2.83, "HSE06-D3(BJ)": 3.41}, "band_edges_from_the_vacuum_eV": {"r²SCAN+rVV10": {"highest_filled": -6.29, "lowest_empty": -3.47}, "HSE06-D3(BJ)": {"highest_filled": -6.68, "lowest_empty": -3.26}}, "dipole_e_Å": -1.13}, {"state": "the leaving gas", "is": "a molecule of HfHCl₃", "lengths_Å": {"Hf121–H119": 1.81}, "bonded_neighbours_Å": {"H119": "Hf121 1.81", "Hf121": "H119 1.81, Cl124 2.30, Cl125 2.30, Cl123 2.30"}, "bader_charges_e": {"H119": -0.5, "Hf121": 2.32}, "homo_lumo_gap_eV": {"r²SCAN+rVV10": 5.35, "HSE06-D3(BJ)": 6.31}}], "vibrations_at_its_top": {"method": "r²SCAN+rVV10, harmonic, with imaginary wavenumbers written as negative", "moving_atoms": "HCl4HfSi", "zero_point_energy_less_the_reactants_eV": -0.01, "wavenumbers_per_cm": [1516, 1097, 893, 503, 464, 382, 382, 363, 345, 293, 156, 134, 126, 108, 97, 69, 53, 45, 38, 13, -68]}, "positions_Å": {"the saddle": "C79 4.42 4.60 14.67; C80 4.45 7.66 14.73; C83 7.12 6.16 14.66; Si95 5.37 6.08 15.33; H119 5.96 5.10 16.56; Hf121 5.89 4.85 18.56; Cl122 4.78 6.91 17.73; Cl123 3.97 4.09 19.58; Cl124 7.20 2.91 18.77; Cl125 7.14 6.14 20.01", "the surface after the step": "C79 4.44 4.61 14.67; C80 4.44 7.69 14.67; C83 7.10 6.15 14.67; Si95 5.33 6.15 15.25; Cl122 5.33 6.15 17.32"}, "notes_on_the_results": {"doubts": ["By the path's end, Si94–H118 parted too. The energies include that."]}}, {"sort": "exchange of its Cl with the face's Si–H", "equation": "Si–H* + HfCl₄ → Si–HfCl₃* + HCl", "reacting_bonds": {"where_the_path's_search_began": "at a SiH bonded to three C, with that group's own hydrogen", "bonds_to_form": ["H119–Cl122", "Hf121–Si95"], "bonds_to_break": ["Si95–H119"], "bonds_free_to_break_or_stay": ["Hf121–Cl122"]}, "outcome": "One saddle was found on the path.", "values": [{"quantity": "barrier, from the bound molecule to the highest saddle", "eV": {"r²SCAN+rVV10": 2.82, "HSE06-D3(BJ)": 2.6, "optB88-vdW": 2.79, "rev-vdW-DF2": 2.72, "ωB97M-V": 2.9}, "agreement": "The slab's 5 methods with dispersion span 0.30 eV, or 11% of r²SCAN+rVV10's value."}, {"quantity": "energy of the highest saddle, from the reactants apart", "eV": {"r²SCAN+rVV10": 2.51, "HSE06-D3(BJ)": 2.08, "optB88-vdW": 2.35, "rev-vdW-DF2": 2.42, "ωB97M-V": 2.49}, "agreement": "The slab's 5 methods with dispersion agree on the sign, and span 0.43 eV, or 17% of r²SCAN+rVV10's value."}, {"quantity": "reaction energy with all the products on the surface, from the reactants apart", "eV": {"r²SCAN+rVV10": 2.02, "HSE06-D3(BJ)": 1.54, "optB88-vdW": 1.83, "rev-vdW-DF2": 1.92, "ωB97M-V": 1.88}, "agreement": "The slab's 5 methods with dispersion agree on the sign, and span 0.48 eV, or 24% of r²SCAN+rVV10's value."}, {"quantity": "reaction energy with the by-product in the gas, from the reactants apart", "eV": {"r²SCAN+rVV10": 2.22, "HSE06-D3(BJ)": 1.78, "optB88-vdW": 2.08, "rev-vdW-DF2": 2.11, "ωB97M-V": 2.09}, "agreement": "The slab's 5 methods with dispersion agree on the sign, and span 0.44 eV, or 20% of r²SCAN+rVV10's value."}, {"quantity": "desorption energy of the by-product, which includes the surface's relaxation afterwards, with no barrier searched for", "eV": {"r²SCAN+rVV10": 0.2, "HSE06-D3(BJ)": 0.24, "optB88-vdW": 0.24, "rev-vdW-DF2": 0.19, "ωB97M-V": 0.21}, "agreement": "The slab's 5 methods with dispersion agree on the sign, and span 0.05 eV, or 25% of r²SCAN+rVV10's value."}], "states": [{"state": "the saddle", "is": "a saddle", "energy_eV": 2.51, "lengths_Å": {"H119–Cl122": 1.34, "Hf121–Si95": 3.11, "Si95–H119": 2.34, "Hf121–Cl122": 3.06}, "angles_deg": {"Si95–H119–Cl122": 177, "Hf121–Cl122–H119": 56, "H119–Si95–Hf121": 54, "Cl122–Hf121–Si95": 73}, "imaginary_wavenumber_per_cm": 78, "bonded_neighbours_Å": {"Si95": "C83 1.91, C80 1.91, C79 1.94, Hf121 3.11", "H119": "Cl122 1.34", "Hf121": "Cl124 2.31, Cl123 2.31, Cl125 2.33, Cl122 3.06, H111 2.34, H110 2.34, Si95 3.11", "Cl122": "H119 1.34, Hf121 3.06"}, "bader_charges_e": {"Si95": 1.73, "H119": 0.24, "Hf121": 2.27, "Cl122": -0.36}, "gap_eV": {"r²SCAN+rVV10": 2.74, "HSE06-D3(BJ)": 3.33}, "dipole_e_Å": -1.4, "other_bonds_since_the_reactants": "H110–Hf121 and H111–Hf121 formed"}, {"state": "the path's end", "is": "a minimum", "energy_eV": 2.02, "lengths_Å": {"H119–Cl122": 1.28, "Hf121–Si95": 2.89, "Si95–H119": 4.75, "Hf121–Cl122": 4.85}, "bonded_neighbours_Å": {"Si95": "C80 1.91, C83 1.91, C79 1.93, Hf121 2.89", "H119": "Cl122 1.28", "Hf121": "Cl123 2.29, Cl124 2.31, Cl125 2.33, Si95 2.89", "Cl122": "H119 1.28"}, "bader_charges_e": {"Si95": 1.71, "H119": 0.3, "Hf121": 2.23, "Cl122": -0.32}, "gap_eV": {"r²SCAN+rVV10": 2.73, "HSE06-D3(BJ)": 3.38}, "dipole_e_Å": -1.29}, {"state": "the surface after the step", "is": "a minimum", "lengths_Å": {"Hf121–Si95": 2.88}, "bonded_neighbours_Å": {"Si95": "C83 1.91, C80 1.91, C79 1.93, Hf121 2.88", "Hf121": "Cl123 2.29, Cl124 2.29, Cl125 2.33, Si95 2.88"}, "bader_charges_e": {"Si95": 1.71, "Hf121": 2.23}, "gap_eV": {"r²SCAN+rVV10": 2.78, "HSE06-D3(BJ)": 3.4}, "band_edges_from_the_vacuum_eV": {"r²SCAN+rVV10": {"highest_filled": -6.5, "lowest_empty": -3.72}, "HSE06-D3(BJ)": {"highest_filled": -6.9, "lowest_empty": -3.5}}, "dipole_e_Å": -1.24}]}], "rates": {"about": "Rates are by transition-state theory, from each named method's energies on r²SCAN+rVV10's structures, with a value for each temperature. The spread is the range of the methods' logarithms. rev-vdW-DF2 and optB88-vdW are close kin, so their agreement shows little. Gases are ideal, with their translation, rigid rotation, symmetry number and spin. Calculated vibrations are r²SCAN+rVV10's harmonic ones, of the whole molecule and of the surface's light atoms that it engages. A small imaginary one counts as real, and any under 50 cm⁻¹ is raised to that. Estimated vibrations come from a rule of ours, which turns a gas's rigid motions into soft vibrations and is fitted to calculated ones, so their prefactors are only typical ones. On 919 calculated states, most of them outside that fit, it misses the free energy's thermal part by 12% on average (about 13-fold in a rate at 280 °C), and by far more with bulky ligands, so it's shifted to match a like calculated state where there is one. Every site is taken to cover 0.2 nm², to match the calculated one, to ignore its neighbours and to trap each molecule that strikes it while it's empty. Desorption follows from that by detailed balance. “At once” marks a constant over kT/h, about 10¹³ s⁻¹, where this theory fails and no spread is given. A reaction's rate is how fast an unreacted site is converted for good, if that were its only reaction. A product can fall back until its by-product leaves, or until a further step uses it up, which is assumed to take a second. Only the time that a site spends unreacted is counted, so a rate can exceed that step's. The rate includes the wait for a molecule, so it can't exceed the collisions, and methods that all reach that limit may still differ on the barrier. Tunnelling, other conformers and a weakly bound molecule's free gliding are left out, so the spread isn't the whole error. These are single steps on an ideal face, and not rates of growth.", "celsius": [150, 250, 350, 450], "gas_pressure_Pa": 10, "log10_collisions_with_a_site_per_second": [4.2, 4.1, 4.1, 4.0], "the_whole_molecule": {"vibrations": "calculated", "entropy_of_adsorption_J_per_mol_K_at_250_C_and_1_bar": -157, "desorption": {"log10_rate_constant_per_second": {"r²SCAN+rVV10": ["at once", "at once", "at once", "at once"], "rev-vdW-DF2": ["at once", "at once", "at once", "at once"], "optB88-vdW": [12.1, 12.9, "at once", "at once"], "HSE06-D3(BJ)": [11.1, 12.1, 12.7, 13.1], "ωB97M-V": [12.6, "at once", "at once", "at once"]}}, "log10_share_of_sites_taken_if_it_did_not_react": {"r²SCAN+rVV10": [-9.5, -10.0, -10.3, -10.6], "rev-vdW-DF2": [-9.6, -10.1, -10.4, -10.6], "optB88-vdW": [-8.0, -8.8, -9.3, -9.7], "HSE06-D3(BJ)": [-7.0, -8.0, -8.7, -9.1], "ωB97M-V": [-8.4, -9.2, -9.6, -10.0], "spread": [2.6, 2.1, 1.7, 1.5]}}, "reactions": [{"equation": "Si–H* + HfCl₄ → Si–Cl* + HfHCl₃", "vibrations": "calculated", "over_its_transition_state_from_the_bound_molecule": {"log10_prefactor_per_second_at_250_C": 11.8, "arrhenius_activation_energy_eV_at_250_C": {"r²SCAN+rVV10": 1.58, "rev-vdW-DF2": 1.56, "optB88-vdW": 1.6, "HSE06-D3(BJ)": 1.43, "ωB97M-V": 1.58}, "log10_rate_constant_per_second": {"r²SCAN+rVV10": [-7.0, -3.4, -1.0, 0.8], "rev-vdW-DF2": [-6.8, -3.3, -0.8, 0.9], "optB88-vdW": [-7.2, -3.6, -1.1, 0.6], "HSE06-D3(BJ)": [-5.2, -2.0, 0.2, 1.8], "ωB97M-V": [-7.1, -3.5, -1.0, 0.7], "spread": [2.0, 1.6, 1.3, 1.2]}}, "log10_reverse_rate_constant_per_second": {"r²SCAN+rVV10": [7.0, 8.0, 8.8, 9.3], "rev-vdW-DF2": [8.0, 8.9, 9.5, 9.9], "optB88-vdW": [8.2, 9.1, 9.6, 10.0], "HSE06-D3(BJ)": [6.4, 7.5, 8.4, 8.9], "ωB97M-V": [6.2, 7.4, 8.3, 8.9], "spread": [2.0, 1.7, 1.3, 1.1]}, "desorption_of_its_by_product": {"log10_rate_constant_per_second": {"r²SCAN+rVV10": ["at once", "at once", "at once", "at once"], "rev-vdW-DF2": ["at once", "at once", "at once", "at once"], "optB88-vdW": ["at once", "at once", "at once", "at once"], "HSE06-D3(BJ)": [12.5, "at once", "at once", "at once"], "ωB97M-V": ["at once", "at once", "at once", "at once"]}}, "log10_chance_that_a_colliding_molecule_reacts_before_it_leaves": {"r²SCAN+rVV10": [-20.6, -17.5, -15.4, -13.8], "rev-vdW-DF2": [-20.6, -17.5, -15.3, -13.8], "optB88-vdW": [-19.4, -16.5, -14.5, -13.1], "HSE06-D3(BJ)": [-16.4, -14.1, -12.5, -11.3], "ωB97M-V": [-19.7, -16.8, -14.7, -13.3], "spread": [4.2, 3.4, 2.9, 2.5]}, "log10_rate_per_site_per_second_if_it_were_the_only_reaction": {"r²SCAN+rVV10": [-16.5, -13.4, -11.3, -9.8], "rev-vdW-DF2": [-16.4, -13.4, -11.3, -9.7], "optB88-vdW": [-15.2, -12.4, -10.5, -9.0], "HSE06-D3(BJ)": [-12.2, -10.0, -8.4, -7.3], "ωB97M-V": [-15.5, -12.6, -10.7, -9.2], "spread": [4.3, 3.4, 2.9, 2.5]}}, {"equation": "Si–H* + HfCl₄ → Si–HfCl₃* + HCl", "vibrations": "calculated and estimated", "over_its_transition_state_from_the_bound_molecule": {"log10_prefactor_per_second_at_250_C": 11.8, "log10_rate_constant_per_second": {"r²SCAN+rVV10": [-21.6, -15.2, -10.9, -7.7], "rev-vdW-DF2": [-20.4, -14.2, -10.1, -7.0], "optB88-vdW": [-21.2, -14.9, -10.6, -7.5], "HSE06-D3(BJ)": [-18.9, -13.1, -9.1, -6.2], "ωB97M-V": [-22.5, -15.9, -11.5, -8.3], "spread": [3.6, 2.8, 2.4, 2.1]}}, "log10_rate_per_site_per_second_if_it_were_the_only_reaction": {"r²SCAN+rVV10": [-31.1, -25.2, -21.2, -18.3], "rev-vdW-DF2": [-30.0, -24.3, -20.5, -17.7], "optB88-vdW": [-29.2, -23.7, -19.9, -17.2], "HSE06-D3(BJ)": [-25.9, -21.1, -17.7, -15.3], "ωB97M-V": [-30.9, -25.1, -21.1, -18.2], "spread": [5.2, 4.1, 3.5, 3.0]}}]}, "notes_on_the_results": {"doubts": ["It ends on a hexagonally stacked bilayer, which is one of this polytype's two sorts of terrace."]}, "run_times": ["placing of the adsorbate's starts, by geometry alone: 2 s on 4 vCPUs (AMD EPYC).", "relaxations with a learned potential, and not DFT, 2 runs (125 atoms): 1 to 32 s each on one shared H100.", "anneals by molecular dynamics, and relaxations with a learned potential, and not DFT, 3 runs (120 to 125 atoms): 33 to 67 s each on one shared H100.", "search for poses with the learned potential PET-MAD-S 1.6.0 and D3 (125 atoms): 1,060 s on 16 vCPUs (AMD EPYC).", "r²SCAN+rVV10 relaxation, with the learned potential PET-MAD choosing the steps, 13 runs (120 to 125 atoms): 34 to 203 s each on 16 vCPUs (AMD EPYC, Intel Xeon).", "r²SCAN+rVV10 single point, with a search for lower electronic states, 14 runs (120 to 125 atoms): 37 to 123 s each on 16 vCPUs (AMD EPYC, Intel Xeon).", "r²SCAN+rVV10 relaxation of a molecule in the DFT code, with the learned potential PET-MAD choosing the steps, 3 runs (2 to 5 atoms): 13 to 26 s each on 8 vCPUs (AMD EPYC).", "r²SCAN+rVV10 single point of a molecule in the DFT code, with a search for lower electronic states, 3 runs (2 to 5 atoms): 17 to 123 s each on 8 vCPUs (AMD EPYC, Intel Xeon).", "search for the step's paths with the learned potential PET-MAD and D3(BJ), 2 runs (125 atoms): 693 to 4,337 s each on 16 vCPUs (AMD EPYC, Intel Xeon).", "first guesses at the step's saddles with the learned potential PET-MAD and D3(BJ), 2 runs (125 atoms): 442 to 474 s each on 16 vCPUs (AMD EPYC).", "searches for saddles and their ends with a learned potential, and not DFT, 6 runs (125 atoms): 7 to 95 s each on one shared H100.", "turning groups about their bonds, with no energies, 2 runs: 3 s each on 4 vCPUs (AMD EPYC).", "checks of the proposed structures with the learned potential PET-MAD and D3(BJ), 2 runs (125 atoms): 99 to 124 s each on 8 vCPUs (Intel Xeon).", "r²SCAN+rVV10 search for saddles and their ends in the DFT code, with the learned potential PET-MAD choosing the steps, 2 runs (125 atoms): 535 to 809 s each on 32 vCPUs (Intel Xeon).", "rev-vdW-DF2 single point of a molecule in the DFT code, with a search for lower electronic states, 3 runs (2 to 5 atoms): 14 to 55 s each on 8 vCPUs (AMD EPYC, Intel Xeon).", "optB88-vdW single point of a molecule in the DFT code, with a search for lower electronic states, 3 runs (2 to 5 atoms): 24 to 91 s each on 8 vCPUs (AMD EPYC, Intel Xeon).", "HSE06-D3(BJ) single point of a molecule in the DFT code, with a search for lower electronic states, 3 runs (2 to 5 atoms): 21 to 108 s each on 8 vCPUs (AMD EPYC, Intel Xeon).", "ωB97M-V single point of a molecule in the DFT code, with a search for lower electronic states, 3 runs (2 to 5 atoms): 40 to 108 s each on 8 vCPUs (AMD EPYC, Intel Xeon).", "rev-vdW-DF2 single point, with a search for lower electronic states, 2 runs (120 to 125 atoms): 56 to 132 s each on 16 vCPUs (AMD EPYC, Intel Xeon).", "optB88-vdW single point, with a search for lower electronic states, 2 runs (120 to 125 atoms): 38 to 62 s each on 16 vCPUs (AMD EPYC, Intel Xeon).", "HSE06-D3(BJ) single point, with a search for lower electronic states, 2 runs (120 to 125 atoms): 92 to 306 s each on 16 vCPUs (AMD EPYC, Intel Xeon).", "ωB97M-V single point, with a search for lower electronic states, 2 runs (120 to 125 atoms): 848 to 901 s each on 16 vCPUs (Intel Xeon).", "rev-vdW-DF2 single points on 4 structures in the DFT code, with a search for lower electronic states, 2 runs (125 atoms): 370 to 524 s each on 16 vCPUs (Intel Xeon).", "optB88-vdW single points on 4 structures in the DFT code, with a search for lower electronic states, 2 runs (125 atoms): 103 to 475 s each on 16 vCPUs (AMD EPYC, Intel Xeon).", "HSE06-D3(BJ) single points on 4 structures in the DFT code, with a search for lower electronic states, 2 runs (125 atoms): 1,119 to 1,415 s each on 16 vCPUs (Intel Xeon).", "ωB97M-V single points on 4 structures in the DFT code, with a search for lower electronic states, 2 runs (125 atoms): 2,837 to 4,577 s each on 16 vCPUs (Intel Xeon).", "r²SCAN+rVV10 force constants by finite differences in the DFT code, 6 runs (120 to 125 atoms): 76 to 926 s each on 16 vCPUs (AMD EPYC, Intel Xeon).", "r²SCAN+rVV10 force constants by finite differences in the DFT code, 2 runs (5 atoms): 136 to 573 s each on 8 vCPUs (Intel Xeon)."]}